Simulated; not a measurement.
{"formula": "Rb2K4Zn2O5", "space_group": "C2/m", "property": "electric field gradients and quadrupole couplings", "method": {"name": "r²SCAN", "program": "dft", "known_error": "In our tests on 74 crystals, 83 quadrupole couplings of various elements lay typically 10% from the measured ones, and within 25% four times in five, though small ones can be far off."}, "notes": ["The gradients are for atoms at rest. Vzz is the tensor's principal value of largest size. A coupling is the size of eQVzz/h, for the isotope's tabulated quadrupole moment Q (Stone, IAEA, INDC(NDS)-0833, 2021). A site's number counts its element's sites in the structure's order.", "The remaining notes are on the crystal's structure and ground state.", "The gap of an oxide of Zn, Cd, In or tetravalent Sn in r²SCAN is often half the real one."], "caution": "Some of these results are doubtful; see the notes after them.", "values": {"sites": {"Rb": {"Vzz_1e21_V_per_m2": -4.2, "asymmetry": 0.95, "isotope": "87Rb", "quadrupole_coupling_size_MHz": 13.6, "highest_NQR_line_MHz": 7.74}, "K1": {"Vzz_1e21_V_per_m2": -2.5, "asymmetry": 0.67, "isotope": "39K", "quadrupole_coupling_size_MHz": 3.64, "highest_NQR_line_MHz": 1.95}, "K2": {"Vzz_1e21_V_per_m2": -2.38, "asymmetry": 0.14, "isotope": "39K", "quadrupole_coupling_size_MHz": 3.47, "highest_NQR_line_MHz": 1.74}, "Zn": {"Vzz_1e21_V_per_m2": 20.6, "asymmetry": 0.26, "Vzz_axis": "at 89° to its shortest bond (to O)", "isotope": "67Zn", "quadrupole_coupling_size_MHz": 60.7, "highest_NQR_line_MHz": 18.0}, "O1": {"Vzz_1e21_V_per_m2": 8.13, "asymmetry": 0.76, "isotope": "17O", "quadrupole_coupling_size_MHz": 5.03, "highest_NQR_line_MHz": 1.38}, "O2": {"Vzz_1e21_V_per_m2": 5.0, "asymmetry": 0.45, "isotope": "17O", "quadrupole_coupling_size_MHz": 3.09, "highest_NQR_line_MHz": 0.895}}}, "structure": {"cell": {"a": 6.776, "b": 11.671, "c": 6.676, "beta": 91.67}, "sites": [["Rb", "4i", 0.3352, 0, 0.3071], ["K", "4g", 0, 0.2301, 0], ["K", "4h", 0, 0.2234, 0.5], ["Zn", "4i", 0.2061, 0, 0.8085], ["O", "2a", 0, 0, 0], ["O", "8j", 0.1978, 0.3587, 0.2747]], "relaxed_in": "r²SCAN", "starting_structure": "a guess, made by putting other elements into another crystal's structure, and relaxing or resizing it with learned potentials"}, "ground_state": {"method": "r²SCAN", "program": "dft", "energy_above_hull_meV_per_atom": 0, "magnetic_order": "none"}, "notes_on_the_results": {"notes": ["Where the asymmetry is near 1, Vzz's sign and axis say little."]}, "run_times": {"this_property": ["r²SCAN single point with electric field gradients (13 atoms, 144 k-points): 36 s on 4 vCPUs (Intel Xeon)."]}}